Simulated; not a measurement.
{"formula": "Ti2NiCu", "space_group": "P4/mmm", "property": "orbital make-up of the electronic states", "method": {"name": "r²SCAN, with Löwdin's projections of the states", "program": "our DFT code", "known_error": "In our tests on 61 crystals, our DFT code and VASP agreed within 0.05 eV on a centre and 1 point on a share nine times in ten, but another choice of orbitals often changes a share by 10 to 60% of itself, and typically moves a centre by 0.1 eV, or by 0.3 for an early metal's d and 0.7 for a metal's p."}, "notes": ["Our DFT code projects the states on free atoms' orbitals, made orthogonal by Löwdin's method, and our own script averages over energy, so counts and shares are approximate.", "A shell's centre is the mean energy of the middle 80% of its filled states, over all its element's atoms, and its marks are the means around their 10% and 90% points. Its count includes its share of the bonds, so a formally empty shell has one too.", "Energies are from the Fermi level, and states are counted down to −12 eV, or −17 for Ti 3d. A shell may have gaps between its marks, so its centre is a mean and needn't be a level. Weight in a distant band can pull a mark far out, and the centre too.", "Densities of states are of both spins, and are converged to about 5%, except beside narrow peaks and in dips. Those at the Fermi level are averaged over about 0.1 eV, so beside a steep edge they take in its tail.", "The rest of the states lies in shells that aren't named, such as most elements' outer s, or in no orbital, as between the atoms. Most metals' empty p shells aren't projected on, so their neighbours' counts and shares take in part of that weight.", "The remaining notes are on the crystal's structure and ground state.", "r²SCAN can give a metal moments that are too large, or that the real one lacks, and can choose the wrong order."], "caution": "The crystal's structure or ground state is in some doubt; see the notes after the results.", "structure": {"cell": {"a": 2.967, "c": 6.298}, "sites": [["Ti", "2g", 0, 0, 0.2426], ["Ni", "1c", 0.5, 0.5, 0], ["Cu", "1d", 0.5, 0.5, 0.5]], "relaxed_in": "r²SCAN", "starting_structure": "a calculated one from the Materials Project"}, "values": {"filled_shells": {"Ti 3d": {"electrons_per_atom": 3.0, "centre_eV": -1.94, "lower_mark_eV": -4.2, "upper_mark_eV": -0.2}, "Ni 3d": {"electrons_per_atom": 8.8, "centre_eV": -2.48, "lower_mark_eV": -3.5, "upper_mark_eV": -1.2}, "Cu 3d": {"electrons_per_atom": 9.6, "centre_eV": -3.5, "lower_mark_eV": -4.2, "upper_mark_eV": -2.4}}, "states_at_the_fermi_level_per_eV_per_atom": 1.01, "mean_states_per_eV_per_atom_in_ranges_from_the_fermi_level": {"−1.5 to 0 eV": 0.82, "−0.3 to 0 eV": 1.05, "0 to 0.3 eV": 1.02, "0 to 1.5 eV": 1.1}, "shares_at_the_fermi_level_percent": {"Ti 3d": 64, "Ni 3d": 17, "Cu 3d": 5, "the rest": 14}, "states_at_the_fermi_level_per_eV_per_atom_of_its_element": {"Ti 3d": 1.29, "Ni 3d": 0.7, "Cu 3d": 0.19}}, "ground_state": {"method": "r²SCAN", "program": "our DFT code", "energy_above_hull_meV_per_atom": 76, "magnetic_order": "antiferromagnetic", "kind_of_order_is_decided_in_this_method": false}, "notes_on_the_results": {"notes": ["Within 1.5 eV of the Fermi level the density of states, per eV and atom and averaged over about 0.1 eV, is highest (1.36) at −0.35 eV. Within 1.5 eV of the Fermi level it is lowest (0.37) at −1.45 eV.", "The remaining notes are on the crystal's structure and ground state.", "Another structure of this formula, one from the Materials Project in space group Pmm2, lies 25 meV per atom below the crystal.", "The magnetic order is undecided, since the lowest states are too close to rank with confidence."]}, "run_times": {"this_property": ["Our DFT code, r²SCAN single point with density of states (8 atoms, 432 k-points, 2,904-point k-mesh for the density of states, spin-polarised): 14 s on 16 vCPUs (AMD EPYC)."]}}